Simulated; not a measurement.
{"formula": "Sc2FeGa", "space_group": "P4/mmm", "property": "relaxed structure and formation energy", "method": {"name": "r²SCAN", "program": "dft", "known_error": "On magnetic metals in our tests, it missed measured formation enthalpies by 0.08 eV per atom and volumes by 2% on average. Its competing phases and elements may have used any of our builds. Put on one zero, their energies agreed within 0.13 meV per atom in nine of ten, but about one magnetic run in fifty ended in another state."}, "notes": ["A learned potential took the relaxation's first steps, and DFT finished it. No distortion of lower symmetry was looked for, except any that an order of spins or orbitals brings, so the crystal may be unstable against one.", "The hull is built from a list of measured and predicted phases of these elements, in the same method. Most of those were relaxed by a learned potential and then loosely by DFT, which in a few left the potential's cell as it was.", "In our tests the cohesive energies of 22 transition metals missed by 0.4 eV per atom on average, and a compound carries its elements' errors in proportion.", "The states at the Fermi level are averaged over about 0.1 eV.", "The formation energy is relative to hcp Sc (ferromagnetic in r²SCAN, unlike the real metal; the moments lower that metal by about 40 meV per Sc atom), ferromagnetic bcc Fe and α-Ga.", "r²SCAN puts the magnetic metals Cr, Fe and Co too low in energy beside many of their compounds, so one that has been made can seem unstable, most of all where that element is among its competing phases. In our tests, the formation energies of CoSb, Co₂P, Zr₂Co, HfCo₂, FeGe, FeSi and Cr₃Si lay about 0.1 to 0.2 eV per atom above measured ones, but those of Pt's alloys with Cr or Fe (CrPt₃, FePt, FePt₃ and Fe₃Pt) lay about as far below.", "r²SCAN can give a metal moments that are too large, or that the real one lacks, and can choose the wrong order."], "caution": "Some of these results are doubtful; see the notes after them.", "structure": {"cell": {"a": 3.256, "c": 6.688}, "sites": [["Sc", "2g", 0, 0, 0.2335], ["Fe", "1c", 0.5, 0.5, 0], ["Ga", "1d", 0.5, 0.5, 0.5]], "relaxed_in": "r²SCAN", "before_relaxation": {"source": "a calculated one from the Alexandria database", "space_group": "P4/mmm", "cell": {"a": 3.224, "c": 6.539}, "sites": [["Sc", "2g", 0, 0, 0.2257], ["Fe", "1c", 0.5, 0.5, 0], ["Ga", "1d", 0.5, 0.5, 0.5]]}}, "values": {"formation_energy_eV_per_atom": -0.34, "energy_above_hull_meV_per_atom": 123, "cohesive_energy_eV_per_atom": 4.23, "band_gap_eV": 0.0, "states_at_fermi_level_per_eV_per_atom": 0.72, "unenhanced_sommerfeld_coefficient_mJ_per_K2_per_mol_of_atoms": 1.7, "density_g_per_cm3": 5.05, "volume_Å3_per_atom": 17.73, "magnetic_order": "antiferromagnetic", "kind_of_order_is_decided_in_this_method": true, "net_moment_μB_per_formula_unit": 0.0, "dimensions_of_bonding": 3, "is_polar": false, "nearest_neighbours_Å": {"Sc–Fe": 2.78, "Sc–Ga": 2.91}, "neighbours": {"Sc": "4 Fe at 2.78 Å, 4 Ga at 2.91 Å and 6 Sc (1 at 3.12, 4 at 3.26 and 1 at 3.57 Å)", "Fe": "8 Sc at 2.78 Å, 4 Fe at 3.26 Å and 2 Ga at 3.34 Å", "Ga": "8 Sc at 2.91 Å, 4 Ga at 3.26 Å and 2 Fe at 3.34 Å"}, "lowest_mixture_of_other_formulas": [{"formula": "Sc3Ga2", "space_group": "I4/mcm", "share_of_atoms": 0.625, "formation_energy_eV_per_atom": -0.643, "structure_is_from": "the Materials Project"}, {"formula": "ScFe2", "space_group": "Fd-3m", "share_of_atoms": 0.375, "formation_energy_eV_per_atom": -0.164, "structure_is_from": "the Materials Project"}], "energy_above_that_mixture_meV_per_atom": 123}, "notes_on_the_results": {"notes": ["Another structure of this formula, one built by analogy with a form of Sc₂RuGa, in space group Fm-3m, lies 22 meV per atom above the crystal.", "Against the structure on which the magnetic orders were first compared, the lowest one's relaxation strains the crystal by up to 2.7%."]}, "run_times": {"relaxation_and_ground_state": ["The learned potential PET-OMat, first guess at the structure, which DFT may not use (4 atoms): 8 s on 4 vCPUs (Intel Xeon).", "r²SCAN single point, 11 runs: from 5 s (4 atoms, 576 k-points, light settings) to 26 s (8 atoms, 256 k-points, spin-polarised, light settings) on 4 vCPUs (AMD EPYC), summing to 2.5 min.", "r²SCAN single point, 2 runs (spin-polarised): 13 s (16 atoms, 180 k-points, light settings) and 15 s (8 atoms, 1,536 k-points) on 16 vCPUs (AMD EPYC).", "r²SCAN relaxation, 2 runs (4 atoms, 512 k-points): 11 s (6 steps) and 19 s (spin-polarised, 7 steps) on 4 vCPUs (AMD EPYC).", "r²SCAN relaxation, 5 runs (spin-polarised): from 14 s (4 atoms, 2,744 k-points, 5 steps) to 96 s (16 atoms, 126 k-points, 7 steps) on 16 vCPUs (AMD EPYC), summing to 3.3 min.", "r²SCAN single point, 3 runs (spin-polarised, light settings): from 11 s (8 atoms, 256 k-points) to 16 s (4 atoms, 576 k-points) on 4 vCPUs (AMD EPYC), summing to 39 s.", "r²SCAN single point with band energies (8 atoms, 1,536 k-points, bands at 169 k-points, spin-polarised): 18 s on 16 vCPUs (AMD EPYC).", "Together these used 80 vCPU-minutes."]}}